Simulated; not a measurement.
{"formula": "YbPb", "space_group": "P4/mmm", "property": "optical response and colour of a metal", "method": {"name": "r²SCAN", "program": "dft", "known_error": "In our tests on 21 metals, its reflectance near 633 nm missed the measured one by 4 percentage points in the median, but by 19 to 28 in copper, TiN and AuAl₂, and in an earlier test by 38 in VN."}, "notes": ["The spectrum is that of independent particles, without local fields or spin–orbit coupling. The free electrons' damping isn't calculated, but taken as 0.1 eV. The transitions between bands are smeared by 0.1 eV, and their lifetimes, which would smooth peaks and dips, are left out.", "A reflectance is a flat surface's at normal incidence, and the colour is that of its mirror reflection in daylight. They and ε are means over polarisations. The film is free-standing and has that mean ε, and the sunlight is AM1.5G. The sphere is far smaller than the wavelength, and a value for a range is a mean over photon energy.", "Correlation, which makes the electrons of a narrow f band heavier, is left out, so the real plasma energies are probably lower. r²SCAN misplaces the f levels of Yb, so the transitions from or to them are unreliable.", "The lowest plasmon is taken as the first energy at which ε₁ rises through zero with an ε₂ under 2, or under 5 if that zero is sharp. The strongest peak of energy loss can lie far higher. Over 8 eV ε₁ often grazes zero, so the plasmon can be many eV wide, and another zero could have counted. Its energy hasn't been tested against measurement.", "The remaining notes are on the crystal's structure and ground state.", "r²SCAN binds trivalent Yb too weakly, by about 0.6 eV for each Yb atom beyond its usual error, and divalent YbCl₂ by 0.4, in our tests against measurement. It also puts Yb's filled 4f levels too high, which narrows the gap of a compound of divalent Yb or closes it."], "caution": "The crystal's structure or ground state is in some doubt; see the notes after the results.", "structure": {"cell": {"a": 3.571, "c": 4.44}, "sites": [["Yb", "1a", 0, 0, 0], ["Pb", "1d", 0.5, 0.5, 0.5]], "relaxed_in": "r²SCAN", "starting_structure": "a measured one from the Crystallography Open Database"}, "values": {"unscreened_plasma_energy_of_free_electrons_eV": 5.04, "least_unscreened_plasma_energy_over_polarisations_eV": 3.22, "polarisation_of_plasmon_and_onset": "across c", "lowest_plasmon_eV": 12.68, "interband_onset_eV": null, "reflectance_percent": {"450 nm": 51, "550 nm": 55, "633 nm": 65, "650 nm": 67}, "permittivity_at_633_nm": {"ε1": -8.9, "ε2": 12}, "interband_ε2": {"0.5 eV": 49, "0.75 eV": 82, "1 eV": 40, "1.25 eV": 21, "1.5 eV": 17, "2 eV": 11, "3 eV": 9.8, "5 eV": 6.4}, "plasmonic_quality_−ε1/ε2_at_633_nm": 0.76, "colour_CIELAB": {"L*": 80, "a*": 5, "b*": 6, "C*": 8}, "sunlight_absorbed_by_an_opaque_piece_percent": 35, "daylight_through_a_10_nm_film_percent": 36, "width_of_hyperbolic_range_eV": 0.0, "absorption_of_a_small_sphere_in_water_um2_per_um3": {"400 to 700 nm": 22, "700 to 1350 nm": 4.4}, "mean_interband_ε2_from_800_to_2500_nm": 43}, "ground_state": {"method": "r²SCAN", "program": "dft", "energy_above_hull_meV_per_atom": 0, "magnetic_order": "none"}, "notes_on_the_results": {"notes": ["The free electrons' plasma energy is 5.04 eV (5.7 across c and 3.2 along c). The plasmon is given for light polarised across c, where the crystal conducts best. With the transitions between bands, the lowest plasmon lies at 12.68 eV, where that polarisation's ε₁ rises through zero and ε₂, with the free electrons' part, is 0.39.", "Up to 8 eV, the mean ε₂ of the transitions between bands has a local peak of 83 at 0.8 eV. For light polarised across c, the ε₂ of the transitions between bands is already over 1 at 0.3 eV, the lowest energy that is looked at, so no onset is given. A clear window, in which it stays under 1 just above the plasmon, is looked for only where the plasmon lies under 5 eV.", "At 633 nm, by axis, ε is −13 + 10i across c and −1.1 + 14i along c. Depending on the polarisation, it reflects 73% across c and 50% along c, a contrast of 23 points.", "The absorption of a small sphere of it in water has no strong, clear peak between 0.5 and 5 eV, but rises to 89 μm² per μm³ by 5 eV. The sphere's plasmon needs ε₁ near −3.5 and a small ε₂.", "From 2.10 eV to 3.38 eV, ε₁ is negative for one polarisation and positive for another, and that is the widest of several such stretches. But to count as hyperbolic it has to be larger in size than ε₂ in both, and no such range is 0.05 eV wide. Within that stretch it comes nearest at 2.96 eV, where ε is −3.9 + 8.7i across c and 4.3 + 12i along c.", "The remaining notes are on the crystal's structure and ground state.", "Learned potentials relaxed some other structures of this formula and put them higher, and DFT didn't calculate them, so one may still be lower.", "Spin–orbit coupling takes the ground state's density of states at the Fermi level from 0.65 to 1.14 per eV per atom. So large a change may come from a sharp peak, and is then unreliable."]}, "run_times": {"this_property": ["r²SCAN single point with independent-particle optics (2 atoms, 1,000 k-points, 22 empty bands): 2.9 min on 4 vCPUs (AMD EPYC)."]}}